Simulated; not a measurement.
{"step": "Pt(CH2CHCH2)* → Pt(CH2CHCH)* + H*", "face": "PtSi(011)", "about": "Part of a network of reactions for the thermal atomic layer deposition of PtSi on itself. The slab was cut from the crystal at rev-vdW-DF2's lattice (a = 5.657, b = 3.626, c = 5.967 Å), and is 8.2 Å thick, with its lowest 50% of atoms held and Si outermost. In rev-vdW-DF2 it had the lowest surface energy of 37 endings of 9 low-index faces that aren't polar, each in its smallest cell, at chemical potentials midway between those of the film's equilibria with its two neighbouring solids. In rev-vdW-DF2's tests of this slab with Cl, CO and an adatom, a finer k-mesh than the energies' moved an energy of adsorption by up to 0.02 eV (1.4%), and more held layers by 0.11 eV (9.7%), where the percentages are of those energies' mean size.", "method": "Plane-wave PAW DFT in our DFT code. rev-vdW-DF2 made the structures and vibrations, from starts that learned potentials proposed, and r²SCAN+rVV10, optB88-vdW and RPBE are single points on those structures. optB88-vdW is close kin to rev-vdW-DF2, so their agreement shows little, and RPBE has no dispersion, so it binds large fragments too weakly. A star marks what is adsorbed. Each fragment is alone in its cell on a clean face, where a film that grows is crowded and rough. Energies are electronic, with no zero-point energy unless they say so. The slab is Pt48Si48, with its lowest 48 atoms held, in a cell of 1.58 nm² by 25 Å, with a dipole correction. Its k-mesh is 2×2 shifted for structures and 2×2 shifted for energies, which are extrapolated from a Gaussian smearing of 0.2 eV. Each energy had a search for lower electronic states. rev-vdW-DF2's also tested for a magnet, and the other methods have spin only where it found one. Wavenumbers are with the slab held still, so by the reduced mass the stretch of a bond to one of its atoms is too low, by up to about half where that atom is much the lighter. Reactants and products are each at their lowest found, and apart, from runs that aren't among those timed here. Atoms count as bonded within 1.22 times the sum of their covalent radii plus 0.1 Å, and hollows of different stacking aren't told apart.", "search": "The learned potential PET-MAD began 18 scans and 40 guesses with the bonds half made, and refined the lowest, which it also tried at 24 other places. Another learned potential climbed from 32 copies of the lowest tops. DFT tried 2 of the lowest paths, and a lower one may exist. Moves between sites and conformers are taken to be faster than the step. One calculator jumped between all these structures, which is the likely cause of any warning on its trajectory's energy.", "known_errors": ["Against 15 barriers of small molecules on Ru, Rh, Ir and NiAl, derived from measurements (three are those of functionals that match molecular beams, one of them RPBE), the mean absolute error was 0.41 eV (46% of the mean size) in rev-vdW-DF2, 0.50 (55%) in r²SCAN+rVV10, 0.35 (39%) in optB88-vdW and 0.16 (18%) in RPBE. On average rev-vdW-DF2 put the 7 from the gas 0.56 eV (77%) too low, the 5 splittings on the surface 0.29 eV (31%) too low and the 3 recombinations 0.28 eV (22%) too high. In rev-vdW-DF2, 29 differences between them of over 0.2 eV (0.87 on average) were 58% off, and 86% had the right sign. So rev-vdW-DF2 missed our pass mark (0.2 eV and 25%, with differences under 50% off and 85% right in sign). RPBE met it. Trends between faces are barely tested. No measured case had a halogen, a precursor or a large ligand, or was on Mo or a silicide.", "In all 26 whole reactions that were checked against tabulated enthalpies (of metal halides, carbonyls and RuO₄), all four methods put the way from the gaseous precursor to the film too far uphill, by a mean 1.6 to 1.9 eV a molecule (47% to 57% of the mean size). Their spread doesn't show this error, and how it's shared among the steps is unknown.", "A random 162 steps were searched again on PET-MAD alone, about three times as hard and from another seed. In rev-vdW-DF2 its top was over 0.1 eV lower (about 14% of a typical barrier) in 24, and that much higher in 11. Only 10 of the lower ones were converged saddles that lead to the products, and those were at most 0.5 eV lower.", "As a test of the program alone, VASP made r²SCAN+rVV10 single points on the same structures for 1099 steps of smaller fragments without spin. Its barriers differed from our DFT code's by a mean 0.004 eV (0.6% of their mean size), and by at most 0.03."], "outcome": "The top is a saddle that was converged on DFT's forces, with a negative curvature along its mode. DFT relaxations from its two sides gave the structures before and after it. Those could stop at 0.05 eV/Å, so either may be a shelf and no true minimum.", "top_above_the_reactants_eV": {"rev-vdW-DF2": 1.05, "r²SCAN+rVV10": 1.1, "optB88-vdW": 1.08, "RPBE": 1.07, "range": "0.05 eV, 5% of their mean size (0.05 eV without RPBE)"}, "reaction_energy_eV": {"rev-vdW-DF2": -0.09, "r²SCAN+rVV10": -0.23, "optB88-vdW": -0.07, "RPBE": -0.04, "range": "0.19 eV, 177% of their mean size (0.16 eV without RPBE)", "signs": "agree"}, "rates": {"about": "By transition-state theory, at kT/h over the highest in free energy of the top and the two sides, with no tunnelling, diffusion or count of equivalent paths. Where two fragments meet, a constant is per site, and is to be multiplied by both coverages. The adsorbate's atoms vibrate harmonically on a rigid slab, with imaginary modes and those under 50 cm⁻¹ raised to that, which understates the entropy of what is loosely bound.", "°C": [200, 300, 400], "forward": {"rev-vdW-DF2_zero_point_change_to_the_top_eV": -0.14, "rev-vdW-DF2_prefactor_over_the_top_at_300_°C_per_s": "4.6e+12", "log10_rate_constant_per_s": {"rev-vdW-DF2": [3.0, 4.7, 6.0], "r²SCAN+rVV10": [2.5, 4.3, 5.6], "optB88-vdW": [2.7, 4.5, 5.7], "RPBE": [2.7, 4.5, 5.8], "range": [0.5, 0.4, 0.4], "range_without_RPBE": [0.5, 0.4, 0.4]}}, "backward": {"rev-vdW-DF2_zero_point_change_to_the_top_eV": -0.04, "rev-vdW-DF2_prefactor_over_the_top_at_300_°C_per_s": "2.4e+13", "log10_rate_constant_per_s": {"rev-vdW-DF2": [1.6, 3.8, 5.2], "r²SCAN+rVV10": [-0.4, 2.1, 3.8], "optB88-vdW": [1.5, 3.6, 5.1], "RPBE": [1.9, 3.9, 5.4], "range": [2.3, 1.8, 1.6], "range_without_RPBE": [2.0, 1.7, 1.4]}}}, "in_rev-vdW-DF2": {"apart": {"Pt(CH2CHCH2)*": "Pt to 4 Pt and 2 Si; C to 1 Si", "Pt(CH2CHCH)*": "Pt to 3 Pt and 2 Si; C to 1 Si (×2)", "H*": "H to 1 Si"}, "along_the_path": {"before": {"eV_against_the_top_on_the_structures_mesh": -1.04, "parting_C7–H9_Å": 1.09, "bonded": "Pt to 4 Pt and 2 Si; C to 1 Si"}, "top": {"eV_against_the_top_on_the_structures_mesh": 0.0, "parting_C7–H9_Å": 1.65, "bonded": "Pt to 4 Pt and 2 Si; C to 1 Si"}, "after": {"eV_against_the_top_on_the_structures_mesh": -0.22, "parting_C7–H9_Å": 2.42, "bonded": "Pt to 4 Pt and 2 Si; C to 1 Si"}}, "at_the_top": {"bonds_to_the_slab_Å": {"Pt1–Si(s)": [2.34, 2.6], "Pt1–Pt(s)": [2.79, 2.93, 2.96, 3.0], "C2–Si(s)": [1.92]}, "own_bonds_Å": {"C2–H3": 1.1, "C2–H4": 1.1, "C2–C5": 1.49, "C5–H6": 1.1, "Pt1–C7": 2.08, "C5–C7": 1.35, "C7–H8": 1.09, "Pt1–H9": 1.62}, "bader_charge_e": -1.0, "bader_charges_e": {"Pt1": -0.4, "C2": -0.62, "H3": 0.04, "H4": 0.03, "C5": -0.02, "H6": 0.03, "C7": -0.15, "H8": 0.05, "H9": 0.04}, "work_function_eV": {"clean": 5.07, "with_it": 4.75}, "d_band_centre_of_the_bonded_atoms_when_clean_eV": -3.4, "largest_move_of_a_slab_atom_Å": 0.17, "wavenumbers_cm-1": "760i 63 93 107 111 156 181 366 415 482 508 607 709 740 900 939 1084 1102 1180 1267 1383 1504 1980 2916 2998 3016 3059", "structure_Å": "Pt1 0.00 0.00 0.68; C2 2.79 -1.88 1.91; H3 1.97 -2.60 2.07; H4 3.71 -2.29 2.36; C5 2.46 -0.54 2.48; H6 3.20 -0.10 3.16; C7 1.36 0.22 2.23; H8 1.22 1.14 2.79; H9 -0.01 -0.71 2.14; Si(s) -0.12 -0.01 -1.92; Pt(s) 0.75 -2.21 -1.15; Pt(s) 0.11 2.34 -1.19; Pt(s) 2.23 0.29 -0.98; Pt(s) -2.08 -1.24 -0.97; Si(s) -1.96 1.14 0.11; Si(s) 2.96 -1.87 -0.01"}}, "run_times": ["a search for a fragment's poses with the learned potential PET-MAD (105 atoms): 722 s on 16 vCPUs (AMD EPYC).", "a search for a step's saddles with the learned potential PET-MAD (105 atoms): 816 s on 16 vCPUs (Intel Xeon).", "rev-vdW-DF2 search for a saddle and its ends in our DFT code, with the learned potential PET-MAD choosing the steps (105 atoms): 936 s on 16 vCPUs (AMD EPYC).", "rev-vdW-DF2 relaxation of a slab in our DFT code (96 atoms): 43 s on 16 vCPUs (AMD EPYC).", "rev-vdW-DF2 single point on a slab in our DFT code, with a search for lower electronic states, 3 runs (96 to 105 atoms): 25 to 311 s each on 16 vCPUs (AMD EPYC).", "r²SCAN+rVV10 single point on a slab in our DFT code, with a search for lower electronic states, 2 runs (96 to 105 atoms): 137 to 777 s each on 16 vCPUs (AMD EPYC, Intel Xeon).", "optB88-vdW single point on a slab in our DFT code, with a search for lower electronic states, 2 runs (96 to 105 atoms): 42 to 58 s each on 16 vCPUs (AMD EPYC).", "RPBE single point on a slab in our DFT code, with a search for lower electronic states, 2 runs (96 to 105 atoms): 25 to 46 s each on 16 vCPUs (AMD EPYC).", "searches for saddles and their ends with a learned potential, and not DFT (105 atoms): 8 s on one shared H100.", "rev-vdW-DF2 force constants of an adsorbate by finite differences in our DFT code, 2 runs (105 atoms): 769 to 1,465 s each on 16 vCPUs (AMD EPYC, Intel Xeon)."]}